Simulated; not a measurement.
{"formula": "SrTa2O6", "space_group": "C2/m", "property": "electric field gradients and quadrupole couplings", "method": {"name": "r²SCAN", "program": "dft", "known_error": "In our tests on 74 crystals, 83 quadrupole couplings of various elements lay typically 10% from the measured ones, and within 25% four times in five, though small ones can be far off."}, "notes": ["The gradients are for atoms at rest. Vzz is the tensor's principal value of largest size. A coupling is the size of eQVzz/h, for the isotope's tabulated quadrupole moment Q (Stone, IAEA, INDC(NDS)-0833, 2021). A site's number counts its element's sites in the structure's order.", "Spin–orbit coupling is left out, which can move the gradients at and beside Ta. In our tests it moved some heavy elements' by next to nothing, and Bi's in Bi₂Se₃ by over half.", "The remaining notes are on the crystal's structure and ground state.", "In a wide-gap oxide of Ti, V, Nb, Ta, Mo or W, the gap in r²SCAN is typically 0 to 15% below the measured edge of absorption, by our tests."], "structure": {"cell": {"a": 9.982, "b": 3.864, "c": 7.558, "beta": 114.86}, "sites": [["Sr", "2a", 0, 0, 0], ["Ta", "4i", 0.1762, 0, 0.6171], ["O", "4i", 0.0129, 0, 0.6752], ["O", "4i", 0.3005, 0, 0.4363], ["O", "4i", 0.3258, 0, 0.8604]], "relaxed_in": "r²SCAN", "starting_structure": "a calculated one from the Alexandria database"}, "values": {"sites": {"Sr": {"Vzz_1e21_V_per_m2": 5.27, "asymmetry": 0.33, "isotope": "87Sr", "quadrupole_coupling_size_MHz": 38.9, "highest_NQR_line_MHz": 6.42}, "Ta": {"Vzz_1e21_V_per_m2": -14.8, "asymmetry": 0.39, "isotope": "181Ta", "quadrupole_coupling_size_MHz": 1134, "highest_NQR_line_MHz": 239}, "O1": {"Vzz_1e21_V_per_m2": 1.78, "asymmetry": 0.7, "Vzz_axis": "along b", "isotope": "17O", "quadrupole_coupling_size_MHz": 1.1, "highest_NQR_line_MHz": 0.306}, "O2": {"Vzz_1e21_V_per_m2": -4.16, "asymmetry": 0.73, "Vzz_axis": "at 87° to its shortest bond (to Ta)", "isotope": "17O", "quadrupole_coupling_size_MHz": 2.57, "highest_NQR_line_MHz": 0.712}, "O3": {"Vzz_1e21_V_per_m2": -2.36, "asymmetry": 0.27, "Vzz_axis": "towards a neighbouring Ta", "isotope": "17O", "quadrupole_coupling_size_MHz": 1.46, "highest_NQR_line_MHz": 0.431}}}, "ground_state": {"method": "r²SCAN", "program": "dft", "energy_above_hull_meV_per_atom": 54, "magnetic_order": "none"}, "notes_on_the_results": {"notes": ["By Löwdin's projections, O1's p orbital along the axis of Vzz holds 1.63 electrons, and the two across it 1.65 each on average; O2's p orbital along the axis of Vzz holds 1.74 electrons, and the two across it 1.64 each on average; O3's p orbital along the axis of Vzz holds 1.64 electrons, and the two across it 1.62 each on average. These counts move charge from anions to cations, so they compare only between sites with like neighbours, and to about 0.03 electron. In our tests an imbalance of under 0.2 electron followed the gradient poorly.", "The remaining notes are on the crystal's structure and ground state.", "The crystal lies 54 meV per atom above another structure of this formula, a measured one (COD 1534928) in space group Pnma."]}, "run_times": {"this_property": ["r²SCAN single point with electric field gradients (9 atoms, 288 k-points): 11 s on 4 vCPUs (AMD EPYC).", "r²SCAN single point (9 atoms, 288 k-points): 13 s on 4 vCPUs (AMD EPYC).", "Together these used 96 vCPU-seconds."]}}